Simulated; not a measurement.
{"formula": "ZrCo4Pd", "space_group": "F-43m", "property": "plasma frequency and Fermi velocity", "method": {"name": "r²SCAN", "program": "The DFT code and BoltzTraP2 26.3.1", "known_error": "In our tests on 28 metals, its plasma frequencies missed the measured ones by 13% in the median and were mostly too high, most of all in the magnets Fe and FeSn, at 1.7 and 2.6 times the measured."}, "notes": ["BoltzTraP2 interpolated the bands from 104 irreducible k-points. The sums over the Fermi surface are at 300 K, without spin–orbit coupling. The plasma frequency is Drude's, unscreened. All electrons are taken to have one mean free path λ, which isn't calculated. Correlations that make electrons heavier are left out.", "These are the figures of the magnetic order that is given, and can change much with that order.", "The remaining notes are on the crystal's structure and ground state.", "r²SCAN puts the magnetic metals Cr, Fe and Co too low in energy beside many of their compounds, so one that has been made can seem unstable, most of all where that element is among its competing phases.", "r²SCAN can give a metal moments that are too large, or that the real one lacks, and can choose the wrong order."], "structure": {"cell": {"a": 6.803}, "sites": [["Zr", "4a", 0, 0, 0], ["Co", "16e", 0.6252, 0.6252, 0.6252], ["Pd", "4c", 0.25, 0.25, 0.25]], "relaxed_in": "r²SCAN", "starting_structure": "a calculated one from the Alexandria database"}, "values": {"plasma_frequency_eV": 3.41, "rms_fermi_velocity_1e5_m_per_s": 2.31, "resistivity_times_mean_free_path_1e-16_ohm_m2": 13.0, "spin_polarisation_of_current_percent": 45}, "ground_state": {"method": "r²SCAN", "program": "dft", "energy_above_hull_meV_per_atom": 64, "magnetic_order": "ferromagnetic"}, "notes_on_the_results": {"notes": ["The mean plasma frequency is 2.91 eV for the majority spin and 1.79 eV for the minority spin, which add in squares. In these sums the two spins have 0.17 and 0.92 states per eV and atom, with root-mean-square velocities of 4.99 and 1.32 × 10⁵ m/s. With one relaxation time, the current's spin polarisation is 45%, in favour of the majority spin."]}, "run_times": {"this_property": ["r²SCAN single point with band energies, 2 runs (6 atoms, 10×10×10 k-mesh, spin-polarised): 18 s (bands at 45 k-points) and 42 s (bands at 104 k-points) on 4 vCPUs (AMD EPYC).", "r²SCAN single point with band energies (6 atoms, 10×10×10 k-mesh, bands at 320 k-points, spin-polarised): 16 s on 16 vCPUs (AMD EPYC).", "BoltzTraP2, band interpolation and Boltzmann transport, 2 runs (6 atoms, 13 bands): 17 s (45 irreducible k-points) and 18 s (104 irreducible k-points) on 4 vCPUs (AMD EPYC).", "Together these used 11 vCPU-minutes."]}}